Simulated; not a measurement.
{"formula": "YCl3", "space_group": "C2/m", "property": "relaxed structure and ground state", "method": {"name": "LAK", "program": "VASP 6.6.1", "in_general": "The crystal is relaxed with density functional theory in VASP, a plane-wave PAW code, using LAK, a meta-GGA functional, with spin. DFT starts from a learned potential's guess (PET-MAD or PET-OMat) where that lies near the starting structure, and from the starting structure too where the guess goes far. A few collinear magnetic orders are tried wherever a moment survives, and the relaxation keeps the starting symmetry unless such an order lowers it. All this is at 0 K, for perfectly ordered crystals, without zero-point energy, spin–orbit coupling, a Hubbard U or long-range dispersion forces. VASP gives the energies, forces and stresses, and our own optimiser moves the atoms and the cell, with the stress corrected for the finite cutoff."}, "structure": {"cell": {"a": 6.965, "b": 11.981, "c": 6.325, "beta": 111.22}, "sites": [["Y", "4g", 0, 0.1665, 0], ["Cl", "4i", 0.2152, 0, 0.2558], ["Cl", "8j", 0.2387, 0.1796, 0.7534]], "relaxed_in": "LAK", "starting_structure": "a measured one from the Crystallography Open Database", "before_relaxation": {"space_group": "C2/m", "cell": {"a": 6.92, "b": 11.94, "c": 6.44, "beta": 111}, "sites": [["Y", "4g", 0, 0.166, 0], ["Cl", "4i", 0.211, 0, 0.247], ["Cl", "8j", 0.229, 0.179, 0.76]]}}, "values": {"volume_Å3_per_atom": 30.75, "density_g_per_cm3": 2.64, "formation_energy_eV_per_atom": -2.693, "band_gap_eV": 5.17, "least_direct_gap_eV": 5.28, "magnetic_order": "none"}, "measured": ["Measured at an unlisted temperature: a = 6.920 Å, b = 11.940 Å, c = 6.440 Å and β = 111.00° (Templeton and Carter, Journal of Physical Chemistry 58, 940, 1954; COD 1528118). The relaxed volume is 0.9% smaller. In the measured cell, the relaxed fractional coordinates put every atom within 0.10 Å of its measured place."], "notes_on_the_results": {"notes": ["Relaxed YCl₃: space group C2/m, 8 atoms in the primitive cell, 30.75 Å³ per atom, 2.64 g/cm³", "Neighbours: Y has 6 Cl at 2.66 Å [YCl₆ octahedron, angles 82 to 94°]. Cl1 has 2 Y at 2.66 Å (97° apart). Cl2 has 2 Y at 2.66 Å (98° apart). The shortest Y–Y distance is 3.99 Å.", "The strongest bonds, judged by their lengths, form layers, and the shortest contact between those is Cl–Cl at 3.67 Å.", "Formation energy: −2.693 eV per atom, from hcp Y (space group P6_3/mmc, ferromagnetic in LAK, unlike the real metal) and Cl₂ molecules.", "Magnetism: no moments survive from a start with parallel spins.", "Band gap (LAK): 5.17 eV, indirect, from Γ to the zone-boundary point k = (0, 1, 0). The least direct gap is 5.28 eV, at the zone-boundary point k = (0, 1, 0). Here k is in the reciprocal axes of the conventional cell."]}, "run_times": {"this_calculation": ["VASP, LAK single point (8 atoms, 3×3×3 k-mesh, spin-polarised, light settings): 2.8 min on 4 vCPUs (AMD EPYC).", "The learned potential PET-OMat, finite-difference Hessian to precondition DFT's relaxation, 2 runs (8 atoms): 10 to 11 s each on 4 vCPUs (AMD EPYC).", "VASP, LAK relaxation, 2 runs (8 atoms): 4.0 min (3×3×3 k-mesh, 5 steps) and 4.9 min (96 k-points, 3 steps) on 16 vCPUs (AMD EPYC).", "VASP, LAK single point with band energies (8 atoms, 36 k-points, bands at 107 k-points): 3.7 min on 16 vCPUs (AMD EPYC).", "Together these used 3.6 vCPU-hours."]}}